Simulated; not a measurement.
{"formula": "Ba2PdAg3Sb4", "space_group": "P-4m2", "property": "relaxed structure and formation energy", "method": {"name": "r²SCAN+rVV10", "program": "dft"}, "notes": ["A learned potential took the relaxation's first steps, and DFT finished it. No distortion of lower symmetry was looked for, except any that an order of spins or orbitals brings, so the crystal may be unstable against one.", "The values with spin–orbit coupling rest on a further run, with no atom moved. All the others leave it out.", "The hull is built from a list of measured and predicted phases of these elements, in the same method. Most of those were relaxed by a learned potential and then loosely by DFT, which in a few left the potential's cell as it was.", "In our tests the cohesive energies of 22 transition metals missed by 0.4 eV per atom on average, and a compound carries its elements' errors in proportion.", "The states at the Fermi level are averaged over about 0.1 eV.", "A label such as Ag1 counts that element's sites, in the structure's order.", "The formation energy is relative to bcc Ba, fcc Pd (ferromagnetic in r²SCAN+rVV10, unlike the real metal; the moments lower that metal by about 10 meV per Pd atom), fcc Ag and rhombohedral Sb.", "Our list of phases has no other structure of this formula, so none was compared."], "structure": {"cell": {"a": 4.827, "c": 11.224}, "sites": [["Ba", "2g", 0, 0.5, 0.2398], ["Pd", "1a", 0, 0, 0], ["Ag", "1b", 0.5, 0.5, 0], ["Ag", "2g", 0, 0.5, 0.6354], ["Sb", "1c", 0.5, 0.5, 0.5], ["Sb", "1d", 0, 0, 0.5], ["Sb", "2g", 0, 0.5, 0.8788]], "relaxed_in": "r²SCAN+rVV10", "before_relaxation": {"source": "a calculated one from the Alexandria database", "space_group": "P-4m2", "cell": {"a": 4.876, "c": 11.424}, "sites": [["Ba", "2g", 0, 0.5, 0.2398], ["Pd", "1a", 0, 0, 0], ["Ag", "1b", 0.5, 0.5, 0], ["Ag", "2g", 0, 0.5, 0.6365], ["Sb", "1c", 0.5, 0.5, 0.5], ["Sb", "1d", 0, 0, 0.5], ["Sb", "2g", 0, 0.5, 0.8788]]}}, "values": {"formation_energy_eV_per_atom": -0.613, "energy_above_hull_meV_per_atom": 60, "cohesive_energy_eV_per_atom": 3.57, "band_gap_eV": 0.0, "states_at_fermi_level_per_eV_per_atom": 0.44, "unenhanced_sommerfeld_coefficient_mJ_per_K2_per_mol_of_atoms": 1.04, "density_g_per_cm3": 7.57, "volume_Å3_per_atom": 26.15, "magnetic_order": "none", "formation_energy_with_spin_orbit_eV_per_atom": -0.613, "band_gap_with_spin_orbit_eV": 0.0, "states_at_fermi_level_with_spin_orbit_per_eV_per_atom": 0.43, "dimensions_of_bonding": 3, "is_polar": false, "nearest_neighbours_Å": {"Ag–Sb": 2.73, "Pd–Sb": 2.77, "Ba–Pd": 3.62}, "neighbours": {"Ba": "2 Pd at 3.62 Å, 6 Ag (2 at 3.62 and 4 at 3.69 Å) and 8 Sb (4 at 3.66 and 4 at 3.79 Å) [1 more Sb at 4.05 Å]", "Pd": "4 Sb at 2.77 Å, 4 Ag at 3.41 Å and 4 Ba at 3.62 Å", "Ag1": "4 Sb at 2.77 Å, 4 Pd at 3.41 Å and 4 Ba at 3.62 Å", "Ag2": "5 Sb (1 at 2.73 and 4 at 2.85 Å) and 4 Ba at 3.69 Å", "Sb1 and Sb2": "4 Ag at 2.85 Å, 4 Sb at 3.41 Å and 4 Ba at 3.79 Å [distorted cuboctahedron]", "Sb3": "3 Ag (1 at 2.73 and 2 at 2.77 Å), 2 Pd at 2.77 Å and 4 Ba at 3.66 Å [1 more Ba at 4.05 Å]"}, "lowest_mixture_of_other_formulas": [{"formula": "BaAg2Sb2", "space_group": "C2/m", "share_of_atoms": 0.5, "formation_energy_eV_per_atom": -0.583, "structure_is_from": "our own calculations"}, {"formula": "BaPdAgSb2", "space_group": "P4/nmm", "share_of_atoms": 0.5, "formation_energy_eV_per_atom": -0.763, "structure_is_from": "OQMD"}], "energy_above_that_mixture_meV_per_atom": 60}, "notes_on_the_results": {"notes": ["No lower state came from starting with parallel or opposed spins."], "on_the_method": {"known_error": "On compounds with a large volume per atom in our tests, it missed measured formation enthalpies by 0.06 eV per atom and volumes by 1.7% on average. Its competing phases and elements may have used any of our builds. Put on one zero, their energies agreed within 0.13 meV per atom in nine of ten, but about one magnetic run in fifty ended in another state."}}, "run_times": {"relaxation_and_ground_state": ["The learned potential PET-MAD, first guess at the structure, which DFT may not use (10 atoms): 14 s on 4 vCPUs (AMD EPYC).", "r²SCAN+rVV10 single point, 7 runs (10 atoms): from 14 s (128 k-points, light settings) to 35 s (384 k-points) on 4 vCPUs, summing to 2.6 min.", "r²SCAN+rVV10 single point, 3 runs (20 atoms, spin-polarised, light settings): from 17 s (75 k-points) to 27 s (64 k-points) on 16 vCPUs (AMD EPYC), summing to 64 s.", "r²SCAN+rVV10 relaxation, 2 runs (10 atoms, 5 steps): 14 s (144 k-points) and 17 s (384 k-points) on 16 vCPUs (AMD EPYC).", "r²SCAN+rVV10 single point with band energies (10 atoms, 192 k-points, bands at 104 k-points): 20 s on 16 vCPUs (AMD EPYC).", "r²SCAN+rVV10 single point with density of states (10 atoms, 72 k-points, 576-point k-mesh for the density of states): 15 s on 16 vCPUs (AMD EPYC).", "r²SCAN+rVV10+SOC single point with density of states (10 atoms, 72 k-points, 576-point k-mesh for the density of states): 35 s on 16 vCPUs (AMD EPYC).", "Together these used 55 vCPU-minutes."]}}